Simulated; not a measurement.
{"material": "amorphous SiO₂/largely crystalline HfO₂ with an oxide layer of 75% Nb and 25% Al", "family": "dipole layers between amorphous silica and largely crystalline hafnia", "design": {"dopant": "Nb", "codopant": "Al", "share": 25}, "added_cations_1e14_per_cm2": {"Al": 1.81, "Nb": 5.44}, "method": "Learned potentials made this structure. NEP89 quenched the two films, and PET-MAD relaxed them, and then, with every mass set to 25 u, melted the middle of the stack at 5000 K, held it at 3200 K for 4.5 ps, cooled it to 1400 K in 9 ps and then to 100 K, and relaxed it. r²SCAN at 500 eV (PAW, Γ point, dipole correction) then relaxed it for up to 12 steps, towards 0.12 eV/Å. Atoms tagged 0 stayed where the potentials put them, and those tagged 2 moved as one body. The undoped stacks' and crystalline oxides' values were calculated beforehand in the DFT code, with the same PAW files. A threshold shift is the vacuum step of a blank, which is the same stack with a layer of HfO₂, less this stack's.", "check_against_measurements": "This method missed its check: for six elements, differences between mean shifts were 0.32 V off, where 0.25 was allowed and predicting no change gives 0.44. That supports a large change's direction, and not its size. The other quantities are unchecked. Measured with Al alone, in other stacks: +40 mV for each 10¹⁴/cm² (Suarez-Segovia et al., IEEE Electron Device Letters), and +0.12 V for 0.56 nm of its oxide (Zheng et al., IEEE Transactions on Electron Devices, 2022). No measured shift was compared for Nb.", "limits": "There is no silicon channel, gate metal or fixed charge, and the layer was put at the interface by hand. The potentials have no explicit long-range electrostatics. PET-MAD's energies favour large dipoles more than r²SCAN's do, so it probably exaggerates differences between layers. The slab's free faces can set its gap. The melt's height is fixed by an assumed volume for each oxide, which the added thickness mostly repeats.", "note": "This is one small glass. Its step scatters from glass to glass by 0.6 to 1.2 V, depending on the layer, so only the mean of many is a prediction. A state's shares are as the DFT code divides it among the atoms, and another division would give other shares.", "zero_of_the_shifts": "The blank only adds HfO₂ to HfO₂, which should shift nothing, yet its vacuum step lies 0.26 ± 0.05 V from that of the stack with no layer, for an unknown cause. So the zero of these shifts is unsure by about that much, and those from the blank were mostly more negative than the measured ones. This layer's mean shift is negative from the blank and positive from the stack with no layer, so the calculation doesn't show which way it moves a threshold.", "threshold_shift_of_all_cells_V": {"mean": -0.023, "standard_error": 0.067, "cells": 127, "mean_from_the_stack_with_no_layer": 0.238}, "r2SCAN": {"vacuum_step_hafnia_less_silica_eV": -1.198, "slab_gap_eV": 3.389, "highest_filled_state_shares": {"O": 0.96, "Si": 0.0, "Hf": 0.03, "Nb": 0.0, "Al": 0.01}, "lowest_empty_state_shares": {"O": 0.34, "Si": 0.0, "Hf": 0.06, "Nb": 0.59, "Al": 0.01}, "threshold_shift_V": -0.477, "largest_force_left_eV_per_angstrom": 0.106, "dopants": {"Al": {"effective_coordination_number": 4.32, "oxygen_bond_angstrom": 1.818, "share_of_its_oxygens_on_Si": 0.0, "share_of_its_oxygens_on_Hf": 0.67}, "Nb": {"effective_coordination_number": 4.31, "oxygen_bond_angstrom": 1.889, "share_of_its_oxygens_on_Si": 0.36, "share_of_its_oxygens_on_Hf": 0.44}}, "Si_O_Si_bridges": 43, "oxygens_on_one_Si": 10, "O_O_bonds": 0}, "structure_from_the_learned_potentials": {"cell_angstrom": [10.5, 10.5, 30.0], "elements": "O O O Si O O O Si Si Si O O O O Si O O O O O O O O O O Si Si O O O Si Si O Si O O Si O O O Si Si Si O Si O O Si O O O O O O O O Si O Si O O Si Si O Si O Si Si O Si O O O Hf O O Hf O O Hf O O O Hf O O Hf Hf Hf O O Hf Hf O O O Hf Hf O O O O O O O Hf O Hf Hf Hf O O O O O O O Hf O O Hf O O Hf O Hf O O O Hf Hf O Hf O O O O O O O O Hf Hf O O O O O O Nb O O O Al O Al Nb O O Nb O O O O O Nb Nb O Nb O", "tags": "10011101101011011000001010011010111000100000101001110010001011000011011122122111111212222111221121222212211112121222111122112111111121211222212111111111111111111111111111", "positions_angstrom": [[8.339, 8.819, 11.837], [8.244, 7.063, 5.365], [1.873, 1.411, 7.184], [3.283, 2.722, 11.982], [0.584, 5.168, 12.102], [2.338, 6.246, 10.365], [1.326, 9.439, 7.453], [6.849, 6.208, 11.149], [9.928, 2.717, 9.8], [7.905, 9.722, 8.66], [2.705, 8.17, 17.96], [9.821, 8.393, 6.643], [6.154, 7.661, 11.032], [2.08, 3.211, 12.932], [4.308, 3.884, 6.574], [0.668, 0.04, 11.595], [5.82, 3.095, 10.188], [9.495, 9.501, 8.99], [7.973, 9.884, 5.45], [5.726, 4.216, 5.85], [7.394, 2.097, 5.717], [3.8, 10.243, 7.678], [9.881, 2.974, 12.931], [7.485, 3.846, 7.767], [7.439, 5.815, 9.687], [7.238, 3.66, 6.154], [0.405, 1.994, 6.934], [0.76, 2.911, 10.696], [7.779, 6.2, 12.509], [1.698, 5.361, 7.92], [3.513, 6.726, 14.323], [2.68, 9.256, 8.301], [3.39, 3.751, 10.706], [2.268, 10.333, 11.35], [8.898, 1.843, 10.709], [7.784, 0.582, 7.78], [1.443, 4.853, 6.39], [3.001, 4.612, 5.879], [7.346, 3.175, 12.366], [8.394, 4.509, 5.375], [8.338, 4.94, 8.625], [3.43, 1.327, 7.574], [1.965, 6.646, 8.859], [0.536, 7.417, 8.916], [6.836, 9.108, 11.31], [4.382, 4.26, 8.177], [9.357, 4.211, 9.621], [0.031, 8.687, 8.046], [7.431, 8.528, 7.622], [2.484, 9.667, 9.881], [3.071, 1.212, 11.509], [6.085, 10.053, 12.34], [0.649, 3.451, 6.297], [0.347, 5.81, 5.586], [6.933, 9.869, 9.895], [4.195, 2.248, 6.486], [9.213, 5.822, 5.902], [9.158, 5.789, 7.528], [5.915, 3.529, 11.758], [9.852, 1.128, 6.053], [2.734, 6.433, 12.947], [0.684, 3.572, 12.195], [8.248, 0.815, 6.226], [3.086, 7.684, 8.241], [8.273, 8.459, 6.207], [10.147, 2.132, 8.329], [1.606, 6.382, 11.807], [4.366, 3.318, 9.488], [3.798, 1.894, 9.046], [8.619, 2.179, 12.288], [2.787, 9.439, 12.615], [5.719, 5.152, 11.711], [9.209, 1.061, 22.359], [5.286, 9.898, 23.06], [1.132, 6.18, 16.643], [4.012, 2.755, 24.258], [5.485, 6.218, 22.747], [8.528, 1.807, 19.824], [9.472, 8.024, 21.747], [1.278, 4.446, 20.22], [7.952, 3.814, 16.443], [6.198, 9.416, 21.064], [6.792, 1.942, 17.955], [2.905, 7.781, 24.004], [2.589, 9.749, 20.636], [1.117, 4.431, 22.564], [5.379, 2.685, 22.717], [7.839, 1.018, 23.895], [0.448, 6.427, 22.547], [6.257, 1.714, 15.051], [10.46, 3.704, 18.879], [0.02, 1.372, 19.468], [2.665, 4.434, 23.867], [3.466, 9.736, 24.452], [8.893, 3.863, 22.049], [7.214, 6.866, 21.772], [0.047, 2.629, 22.824], [3.346, 1.076, 20.179], [6.084, 8.166, 23.549], [6.934, 6.006, 24.245], [3.871, 4.338, 22.222], [6.4, 4.404, 22.34], [2.857, 8.024, 15.077], [8.799, 9.539, 23.858], [1.211, 8.376, 23.094], [8.614, 3.066, 18.1], [6.144, 8.638, 17.092], [1.508, 1.104, 16.634], [8.101, 5.268, 20.711], [8.06, 7.64, 23.419], [0.802, 2.466, 20.937], [9.208, 2.688, 24.377], [10.087, 1.51, 17.49], [1.534, 2.764, 24.429], [1.636, 6.19, 24.308], [1.189, 0.772, 22.889], [10.202, 10.046, 20.291], [4.593, 4.284, 19.684], [1.87, 0.809, 14.618], [4.814, 0.356, 19.011], [10.296, 9.868, 22.296], [3.939, 7.808, 22.346], [1.908, 0.984, 18.718], [4.468, 9.31, 17.722], [6.223, 0.075, 24.635], [2.65, 4.79, 16.941], [5.342, 5.999, 20.531], [2.036, 3.022, 16.562], [7.422, 4.325, 19.204], [2.732, 7.89, 20.085], [6.145, 3.163, 16.39], [0.569, 7.888, 19.186], [7.971, 4.332, 23.742], [7.73, 7.201, 19.529], [6.502, 0.957, 22.331], [1.943, 6.368, 21.134], [7.663, 9.581, 15.138], [6.733, 2.771, 24.225], [9.364, 6.064, 23.755], [3.889, 0.959, 22.381], [4.09, 6.046, 24.266], [6.73, 0.858, 19.871], [2.764, 1.154, 24.028], [2.97, 3.104, 19.998], [0.642, 7.673, 11.74], [7.925, 9.825, 19.081], [2.754, 5.318, 18.951], [5.093, 7.07, 13.978], [7.642, 6.841, 15.469], [6.693, 0.197, 14.097], [10.321, 8.994, 14.08], [4.757, 2.838, 12.665], [4.826, 10.136, 14.464], [7.718, 8.34, 16.399], [8.312, 0.855, 13.135], [6.123, 7.748, 20.309], [9.112, 8.485, 19.408], [4.698, 4.076, 17.646], [3.507, 5.485, 15.326], [10.129, 9.112, 12.381], [0.86, 9.558, 16.477], [3.315, 10.485, 16.541], [9.224, 8.158, 17.446], [6.082, 4.503, 14.738], [10.049, 5.66, 20.693], [0.897, 7.93, 17.267], [6.69, 6.074, 14.125], [4.636, 8.109, 19.4], [3.023, 9.873, 14.496], [5.363, 2.445, 20.517]]}, "structure_after_r2SCAN": {"cell_angstrom": [10.5, 10.5, 30.0], "elements": "O O O Si O O O Si Si Si O O O O Si O O O O O O O O O O Si Si O O O Si Si O Si O O Si O O O Si Si Si O Si O O Si O O O O O O O O Si O Si O O Si Si O Si O Si Si O Si O O O Hf O O Hf O O Hf O O O Hf O O Hf Hf Hf O O Hf Hf O O O Hf Hf O O O O O O O Hf O Hf Hf Hf O O O O O O O Hf O O Hf O O Hf O Hf O O O Hf Hf O Hf O O O O O O O O Hf Hf O O O O O O Nb O O O Al O Al Nb O O Nb O O O O O Nb Nb O Nb O", "tags": "10011101101011011000001010011010111000100000101001110010001011000011011122122111111212222111221121222212211112121222111122112111111121211222212111111111111111111111111111", "positions_angstrom": [[8.437, 8.778, 11.807], [8.244, 7.063, 5.365], [1.873, 1.411, 7.184], [3.351, 2.687, 11.988], [0.68, 5.154, 12.142], [2.366, 6.234, 10.355], [1.326, 9.439, 7.453], [6.915, 6.178, 11.165], [9.954, 2.716, 9.801], [7.905, 9.722, 8.66], [2.809, 8.037, 18.013], [9.821, 8.393, 6.643], [6.212, 7.631, 11.099], [2.131, 3.144, 12.928], [4.308, 3.884, 6.574], [0.76, 0.036, 11.663], [5.853, 3.073, 10.174], [9.495, 9.501, 8.99], [7.973, 9.884, 5.45], [5.726, 4.216, 5.85], [7.394, 2.097, 5.717], [3.8, 10.243, 7.678], [9.943, 2.955, 12.915], [7.485, 3.846, 7.767], [7.45, 5.831, 9.671], [7.238, 3.66, 6.154], [0.405, 1.994, 6.934], [0.801, 2.94, 10.67], [7.897, 6.134, 12.484], [1.698, 5.361, 7.92], [3.652, 6.628, 14.326], [2.68, 9.256, 8.301], [3.44, 3.738, 10.727], [2.351, 10.305, 11.378], [8.978, 1.79, 10.715], [7.784, 0.582, 7.78], [1.443, 4.853, 6.39], [3.001, 4.612, 5.879], [7.401, 3.075, 12.351], [8.394, 4.509, 5.375], [8.338, 4.94, 8.625], [3.43, 1.327, 7.574], [1.965, 6.646, 8.859], [0.536, 7.417, 8.916], [6.919, 9.074, 11.331], [4.382, 4.26, 8.177], [9.338, 4.195, 9.632], [0.031, 8.687, 8.046], [7.431, 8.528, 7.622], [2.504, 9.651, 9.891], [3.157, 1.186, 11.488], [6.198, 10.022, 12.383], [0.649, 3.451, 6.297], [0.347, 5.81, 5.586], [6.948, 9.838, 9.911], [4.195, 2.248, 6.486], [9.213, 5.822, 5.902], [9.158, 5.789, 7.528], [5.982, 3.48, 11.75], [9.852, 1.128, 6.053], [2.881, 6.365, 12.935], [0.75, 3.555, 12.188], [8.248, 0.815, 6.226], [3.086, 7.684, 8.241], [8.273, 8.459, 6.207], [10.147, 2.132, 8.329], [1.708, 6.36, 11.832], [4.392, 3.309, 9.487], [3.798, 1.894, 9.046], [8.701, 2.115, 12.293], [2.914, 9.427, 12.638], [5.81, 5.104, 11.733], [9.303, 0.935, 22.408], [5.38, 9.772, 23.109], [1.276, 6.065, 16.697], [4.106, 2.629, 24.307], [5.579, 6.092, 22.796], [8.637, 1.675, 19.856], [9.564, 7.902, 21.79], [1.401, 4.312, 20.276], [8.085, 3.735, 16.499], [6.304, 9.282, 21.112], [6.896, 1.854, 17.981], [2.999, 7.654, 24.053], [2.701, 9.622, 20.675], [1.211, 4.305, 22.614], [5.473, 2.559, 22.766], [7.933, 0.892, 23.945], [0.542, 6.301, 22.596], [6.413, 1.674, 15.055], [10.587, 3.565, 18.94], [0.14, 1.256, 19.518], [2.759, 4.308, 23.916], [3.56, 9.609, 24.502], [8.992, 3.739, 22.106], [7.31, 6.744, 21.82], [0.141, 2.503, 22.873], [3.466, 0.951, 20.218], [6.178, 8.04, 23.598], [7.028, 5.88, 24.294], [3.965, 4.212, 22.271], [6.493, 4.278, 22.39], [3.002, 7.932, 15.074], [8.893, 9.413, 23.907], [1.305, 8.25, 23.144], [8.744, 2.941, 18.137], [6.255, 8.48, 17.133], [1.629, 0.992, 16.69], [8.212, 5.155, 20.762], [8.154, 7.514, 23.468], [0.92, 2.336, 20.991], [9.302, 2.562, 24.426], [10.21, 1.398, 17.531], [1.628, 2.638, 24.479], [1.729, 6.063, 24.358], [1.283, 0.646, 22.938], [10.311, 9.931, 20.344], [4.703, 4.169, 19.713], [2.002, 0.736, 14.675], [4.926, 0.214, 19.047], [10.39, 9.742, 22.345], [4.033, 7.682, 22.395], [2.022, 0.861, 18.769], [4.58, 9.162, 17.764], [6.317, -0.051, 24.684], [2.802, 4.688, 16.973], [5.449, 5.875, 20.57], [2.191, 2.912, 16.643], [7.564, 4.208, 19.252], [2.85, 7.761, 20.137], [6.283, 3.097, 16.419], [0.668, 7.779, 19.229], [8.065, 4.206, 23.792], [7.837, 7.08, 19.566], [6.596, 0.831, 22.38], [2.037, 6.251, 21.189], [7.761, 9.515, 15.208], [6.827, 2.644, 24.275], [9.458, 5.938, 23.804], [3.983, 0.833, 22.431], [4.184, 5.92, 24.316], [6.841, 0.745, 19.908], [2.858, 1.028, 24.077], [3.092, 2.973, 20.038], [0.771, 7.674, 11.825], [8.038, 9.709, 19.116], [2.884, 5.195, 19.004], [5.236, 6.977, 14.001], [7.809, 6.767, 15.463], [6.825, 0.132, 14.139], [10.348, 8.978, 14.121], [4.822, 2.808, 12.668], [4.961, 10.076, 14.518], [7.836, 8.238, 16.437], [8.452, 0.784, 13.152], [6.24, 7.619, 20.352], [9.223, 8.37, 19.46], [4.825, 4.003, 17.672], [3.63, 5.383, 15.328], [10.209, 9.106, 12.42], [0.993, 9.435, 16.505], [3.427, 10.356, 16.592], [9.338, 8.054, 17.489], [6.251, 4.432, 14.756], [10.154, 5.521, 20.741], [0.999, 7.812, 17.305], [6.841, 6.002, 14.129], [4.753, 7.983, 19.446], [3.156, 9.802, 14.54], [5.48, 2.322, 20.551]]}, "run_times": ["melt and quench of 2 cells with the learned potential PET-MAD, 64 runs (170 atoms): 2,141 to 6,332 s each on 4 vCPUs (AMD EPYC, Intel Xeon).", "r²SCAN relaxation, 128 runs (170 atoms): 119 to 1,205 s each on 16 vCPUs (AMD EPYC, Intel Xeon).", "HSE06 single point, 4 runs (170 atoms): 407 to 812 s each on 16 vCPUs (AMD EPYC)."]}